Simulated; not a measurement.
{"formula": "KTaP2O6(P2O7)", "space_group": "P2_12_12_1", "property": "relaxed structure and formation energy", "method": {"name": "r²SCAN", "program": "dft", "known_error": "On oxides and halides in our tests, it missed measured formation enthalpies by 0.07 eV per atom and volumes by 1% on average. Its competing phases and elements may have used any of our builds. Put on one zero, their energies agreed within 0.13 meV per atom in nine of ten, but about one magnetic run in fifty ended in another state."}, "notes": ["The values with spin–orbit coupling rest on a further run, with no atom moved. All the others leave it out.", "The hull is built from a list of measured and predicted phases of these elements, in the same method. Most of those were relaxed by a learned potential and then loosely by DFT, which in a few left the potential's cell as it was.", "In our tests the cohesive energies of 22 transition metals missed by 0.4 eV per atom on average, and a compound carries its elements' errors in proportion.", "A label such as P1 counts that element's sites, in the structure's order.", "The formation energy is relative to bcc K, bcc Ta, black P (measured enthalpies usually start from red P or else from white P, which lies higher) and O₂ molecules.", "Our list of phases has no other structure of this formula, so none was compared.", "In a wide-gap oxide of Ti, V, Nb, Ta, Mo or W, the gap in r²SCAN is typically 0 to 15% below the measured edge of absorption, by our tests.", "With spin–orbit coupling a gap in r²SCAN is usually too narrow, so it needn't be nearer the real one than the gap without."], "caution": "Some of these results are doubtful; see the notes after them.", "structure": {"cell": {"a": 7.072, "b": 8.453, "c": 17.972}, "sites": [["K", "4a", 0.2402, 0.2006, 0.024], ["Ta", "4a", 0.2273, 0.7812, 0.7906], ["P", "4a", 0.0587, 0.7868, 0.073], ["P", "4a", 0.0803, 0.3921, 0.5729], ["P", "4a", 0.0992, 0.8418, 0.3207], ["P", "4a", 0.0984, 0.4005, 0.8344], ["O", "4a", 0.0083, 0.2688, 0.5119], ["O", "4a", 0.0052, 0.8328, 0.8542], ["O", "4a", 0.042, 0.557, 0.5543], ["O", "4a", 0.0523, 0.8414, 0.4], ["O", "4a", 0.0683, 0.3005, 0.2317], ["O", "4a", 0.0833, 0.8321, 0.7022], ["O", "4a", 0.0989, 0.399, 0.9158], ["O", "4a", 0.1168, 0.2394, 0.3828], ["O", "4a", 0.1346, 0.563, 0.7976], ["O", "4a", 0.15, 0.9361, 0.0919], ["O", "4a", 0.185, 0.9974, 0.2905], ["O", "4a", 0.1978, 0.6384, 0.0787], ["O", "4a", 0.2436, 0.7075, 0.2961]], "relaxed_in": "r²SCAN", "before_relaxation": {"source": "a calculated one from the Materials Project", "space_group": "P2_12_12_1", "cell": {"a": 7.185, "b": 8.544, "c": 18.523}, "sites": [["K", "4a", 0.2389, 0.2071, 0.0205], ["Ta", "4a", 0.2347, 0.7812, 0.7931], ["P", "4a", 0.0684, 0.7928, 0.0738], ["P", "4a", 0.0719, 0.3875, 0.5699], ["P", "4a", 0.0954, 0.8399, 0.3209], ["P", "4a", 0.0978, 0.3983, 0.8304], ["O", "4a", 0.0063, 0.2667, 0.508], ["O", "4a", 0.0245, 0.8292, 0.8611], ["O", "4a", 0.0432, 0.5531, 0.5514], ["O", "4a", 0.0502, 0.8351, 0.3986], ["O", "4a", 0.0701, 0.2964, 0.2301], ["O", "4a", 0.0774, 0.8377, 0.7116], ["O", "4a", 0.0846, 0.3897, 0.9096], ["O", "4a", 0.0994, 0.2455, 0.3796], ["O", "4a", 0.1444, 0.5626, 0.7985], ["O", "4a", 0.1566, 0.9445, 0.0884], ["O", "4a", 0.1752, 0.9985, 0.293], ["O", "4a", 0.2095, 0.6469, 0.0799], ["O", "4a", 0.2436, 0.7111, 0.2949]]}}, "values": {"formation_energy_eV_per_atom": -2.496, "energy_above_hull_meV_per_atom": 0, "cohesive_energy_eV_per_atom": 5.62, "band_gap_eV": 4.32, "gap_is_direct": true, "least_direct_gap_eV": 4.32, "density_g_per_cm3": 3.41, "volume_Å3_per_atom": 14.14, "magnetic_order": "none", "formation_energy_with_spin_orbit_eV_per_atom": -2.495, "band_gap_with_spin_orbit_eV": 4.21, "least_direct_gap_with_spin_orbit_eV": 4.21, "dimensions_of_bonding": 3, "is_polar": false, "nearest_neighbours_Å": {"P–O": 1.46, "Ta–O": 1.92, "K–O": 2.62}, "neighbours": {"K": "7 O at 2.62 to 2.88 Å [1 more O at 3.45 Å]", "Ta": "6 O at 1.92 to 2.00 Å [TaO₆ octahedron, angles 85 to 96°]", "P1, P2, P3 and P4": "4 O at 1.46 to 1.61 Å", "O1, O12 and O13": "2 P at 1.59 to 1.61 Å (133 to 137° apart)", "O2, O5, O6, O8, O9 and O11": "1 P at 1.53 to 1.56 Å and 1 Ta at 1.92 to 2.00 Å (P–O–Ta 150 to 172°)", "O3, O4 and O7": "1 P at 1.46 Å and 2 K at 2.62 to 2.88 Å", "O10": "1 P at 1.46 Å and 1 K at 2.63 Å"}, "shortest_distances_of_other_pairs_Å": {"K–K": 3.73}, "lowest_mixture_of_other_formulas": [{"formula": "K2P4O11", "space_group": "C2", "share_of_atoms": 0.447, "formation_energy_eV_per_atom": -2.324, "structure_is_from": "our own calculations"}, {"formula": "TaO(PO4)", "space_group": "Pnma", "share_of_atoms": 0.368, "formation_energy_eV_per_atom": -2.812, "structure_is_from": "the Materials Project"}, {"formula": "P2O5", "space_group": "Pnma", "share_of_atoms": 0.184, "formation_energy_eV_per_atom": -2.118, "structure_is_from": "the Materials Project"}], "energy_above_that_mixture_meV_per_atom": -30}, "notes_on_the_results": {"notes": ["DFT reaches this structure both by itself and after a learned potential has taken the relaxation's first steps. No distortion of lower symmetry was looked for, except any that an order of spins or orbitals brings, so the crystal may be unstable against one.", "Through its 6 O, Ta shares corners with 6 P. Through their 4 O, P1 and P2 each share corners with 1 Ta and 2 P (P–O–P 133 to 137°). Through their 4 O, P3 and P4 each share corners with 2 Ta and 1 P (P–O–P 137°). That count leaves out K.", "The relaxed crystal is itself among the listed phases, one from the Materials Project, and the Materials Project or the COD lists a sample in its space group.", "No moments survive from a start with parallel spins.", "The band gap is direct, at Γ.", "Its band edges weren't searched for again with spin–orbit coupling, so its gap with that may be too wide."]}, "run_times": {"relaxation_and_ground_state": ["The learned potential PET-MAD, first guess at the structure, which DFT may not use (76 atoms): 32 s on 4 vCPUs (AMD EPYC).", "r²SCAN single point, 4 runs (76 atoms): from 14 s (8 k-points, spin-polarised) to 50 s (48 k-points) on 16 vCPUs (AMD EPYC), summing to 2.0 min.", "r²SCAN relaxation, 2 runs (76 atoms, 8 k-points, 8 steps): 24 to 36 s each on 16 vCPUs (AMD EPYC).", "r²SCAN single point with band energies, 2 runs (76 atoms, 8 k-points): 34 s (bands at 13 k-points) and 54 s (bands at 36 k-points) on 16 vCPUs (AMD EPYC).", "r²SCAN+SOC single point with band energies (76 atoms, 8 k-points, bands at 12 k-points): 92 s on 16 vCPUs (AMD EPYC).", "Together these used 98 vCPU-minutes."]}}